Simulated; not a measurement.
{"formula": "Ag2MoI4O14", "space_group": "C2/c", "property": "relaxed structure and ground state", "method": {"name": "rev-vdW-DF2", "program": "VASP 6.6.1", "in_general": "The crystal is relaxed with density functional theory in VASP, a plane-wave PAW code, using rev-vdW-DF2, a nonlocal van der Waals functional, with spin. DFT starts from a learned potential's guess (PET-MAD or PET-OMat) where that lies near the starting structure, and from the starting structure too where the guess goes far. A few collinear magnetic orders are tried wherever a moment survives, and the relaxation keeps the starting symmetry unless such an order lowers it. All this is at 0 K, for perfectly ordered crystals, without zero-point energy, spin–orbit coupling or a Hubbard U. VASP gives the energies, forces and stresses, and our own optimiser moves the atoms and the cell, with the stress corrected for the finite cutoff."}, "values": {"volume_Å3_per_atom": 14.46, "density_g_per_cm3": 5.71, "formation_energy_eV_per_atom": -0.684, "band_gap_eV": 1.66, "least_direct_gap_eV": 1.78, "magnetic_order": "none"}, "structure": {"cell": {"a": 12.37, "b": 5.699, "c": 17.432, "beta": 98.79}, "sites": [["Ag", "8f", 0.1706, -0.0001, 0.4614], ["Mo", "4e", 0, 0.93, 0.25], ["I", "8f", 0.0456, 0.421, 0.5899], ["I", "8f", 0.2151, 0.506, 0.8255], ["O", "8f", 0.0149, 0.148, 0.8592], ["O", "8f", 0.0481, 0.3033, 0.9983], ["O", "8f", 0.1127, 0.1166, 0.2539], ["O", "8f", 0.1163, 0.3658, 0.746], ["O", "8f", 0.1183, 0.3908, 0.3892], ["O", "8f", 0.1671, 0.2551, 0.5691], ["O", "8f", 0.2338, 0.2566, 0.121]], "relaxed_in": "rev-vdW-DF2", "starting_structure": "a measured one from the Crystallography Open Database", "before_relaxation": {"space_group": "C2/c", "cell": {"a": 12.629, "b": 5.703, "c": 17.521, "beta": 99.78}, "sites": [["Ag", "8f", 0.1768, 0.0036, 0.461], ["Mo", "4e", 0, 0.9341, 0.25], ["I", "8f", 0.0413, 0.3962, 0.5886], ["I", "8f", 0.213, 0.4908, 0.8254], ["O", "8f", 0.0134, 0.1367, 0.8604], ["O", "8f", 0.0485, 0.3008, 0.9992], ["O", "8f", 0.1087, 0.1181, 0.2569], ["O", "8f", 0.1119, 0.3606, 0.7482], ["O", "8f", 0.127, 0.4086, 0.3911], ["O", "8f", 0.1612, 0.2468, 0.571], ["O", "8f", 0.2321, 0.2707, 0.1258]]}}, "measured": ["Measured at an unlisted temperature: a = 12.629 Å, b = 5.703 Å, c = 17.521 Å and β = 99.78° (Sun et al., Dalton Transactions, 2009; COD 7024506). The relaxed volume is 2.3% smaller. In the measured cell, the relaxed fractional coordinates put every atom within 0.16 Å of its measured place. One I atom's 3 nearest O in the measured crystal lie at a mean of 1.85 Å, and in the relaxed one the same atoms lie at a mean of 1.92 Å. Either the calculation or the measurement may be at fault, since published coordinates are often much less sure than the cell."], "notes_on_the_results": {"notes": ["Relaxed Ag₂MoI₄O₁₄: space group C2/c, 42 atoms in the primitive cell, 14.46 Å³ per atom, 5.71 g/cm³", "Neighbours: Ag has 6 O at 2.38 to 2.59 Å [distorted AgO₆ trigonal prism]. Mo has 6 O (2 at 1.75, 2 at 1.94 and 2 at 2.22 Å) [MoO₆ octahedron, uneven bonds, angles 76 to 105°]. I1 has 5 O (3 at 1.86 to 1.99 and 2 at 2.24 to 2.37 Å). I2 has 3 O (1 at 1.83, 1 at 1.85 and 1 at 1.88 Å) [IO₃ trigonal pyramid]. O1 has 1 Mo at 1.94 Å, 1 I at 1.99 Å (Mo–O–I 129°) and 1 Ag at 2.56 Å. O2 and O5 have 2 I (1 at 1.85 to 1.90 and 1 at 2.24 to 2.37 Å) and 1 Ag at 2.45 to 2.59 Å. O3 has 1 Mo at 1.75 Å. O4 has 1 I at 1.88 Å and 1 Mo at 2.22 Å (I–O–Mo 131°). O6 has 1 I at 1.86 Å and 2 Ag at 2.38 and 2.57 Å. O7 has 1 I at 1.83 Å and 1 Ag at 2.43 Å (I–O–Ag 127°). The shortest Ag–Ag distance is 3.60 Å and Ag–Mo 3.98 Å.", "Formation energy: −0.684 eV per atom, from fcc Ag (space group Fm-3m), bcc Mo (space group Im-3m), solid I₂ (space group Cmce) and O₂ molecules.", "Magnetism: no moments survive from a start with parallel spins.", "Band gap (rev-vdW-DF2): 1.66 eV, indirect, from the zone-boundary point k = (1, 0, 0) to a point near k = (0, 0.43, 0). The least direct gap is 1.78 eV, at a point near k = (0, 0.47, 0). Here k is in the reciprocal axes of the conventional cell."]}, "run_times": {"this_calculation": ["The learned potential PET-MAD, first guess at the structure, which DFT may not use (42 atoms): 20 s on 4 vCPUs (AMD EPYC).", "VASP, rev-vdW-DF2 single point (42 atoms, 12 k-points, spin-polarised, light settings): 3.5 min on 32 vCPUs (Intel Xeon).", "The learned potential PET-OMat, finite-difference Hessian to precondition DFT's relaxation, 2 runs (42 atoms): 13 to 18 s each on 4 vCPUs (Intel Xeon).", "VASP, rev-vdW-DF2 relaxation, 2 runs (42 atoms): 15 min (12 k-points, 5 steps) and 22 min (48 k-points, 3 steps) on 32 vCPUs (AMD EPYC).", "VASP, rev-vdW-DF2 single point with band energies (42 atoms, 15 k-points, bands at 93 k-points): 23 min on 32 vCPUs (AMD EPYC).", "Together these used 34 vCPU-hours."]}}